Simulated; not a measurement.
{"formula": "KCaCrF6", "space_group": "P-31c", "property": "band gap", "method": {"name": "HSE06, without phonons or spin–orbit coupling", "program": "dft", "known_error": "In our tests on 44 magnetic insulators of 3d metals, HSE06 missed the measured gap, mostly an edge of absorption, by 0.7 eV on average, and was usually too wide."}, "notes": ["HSE06's band edges were sought on its k-mesh, at points where the ground state's bands lie at or near their edges, and where its own levels pointed to a narrower gap. So a place that symmetry doesn't fix is usually taken from those bands, and is only rough.", "Excitations within a partly filled d shell can absorb light far below this gap.", "Coordinates of k are in the reciprocal axes of the conventional cell.", "The remaining notes are on the crystal's structure and ground state.", "r²SCAN+U can choose the wrong magnetic order, or give one to a crystal that really has none."], "caution": "The crystal's structure or ground state is in some doubt; see the notes after the results.", "structure": {"cell": {"a": 5.657, "c": 10.753}, "sites": [["K", "2b", 0, 0, 0], ["Ca", "2c", "1/3", "2/3", 0.25], ["Cr", "2d", "2/3", "1/3", 0.25], ["F", "12i", 0.0443, 0.3929, 0.6503]], "relaxed_in": "r²SCAN+U (U = 1 eV on Cr)", "starting_structure": "a calculated one from the Alexandria database"}, "values": {"band_gap_eV": 6.07, "gap_type": "direct", "valence_top_at": "near k = (0.55, −0.11, 0.18)", "conduction_bottom_at": "near k = (0.55, −0.11, 0.18)", "least_direct_gap_eV": 6.07, "sizes_of_the_largest_moments_within_atomic_spheres_μB": {"Cr": 2.44}}, "ground_state": {"method": "r²SCAN+U", "program": "dft", "energy_above_hull_meV_per_atom": 37, "band_gap_eV": 4.29, "magnetic_order": "ferromagnetic", "kind_of_order_is_decided_in_this_method": false}, "notes_on_the_results": {"notes": ["Both edges belong to the majority spin.", "The valence bands are as high at a point near k = (0.5, −0.25, 0.33), to within 0.01 eV.", "The conduction bands are as low at M, to within 0.01 eV.", "The remaining notes are on the crystal's structure and ground state.", "The magnetic order is undecided, since the lowest states are too close to rank with confidence."]}, "run_times": {"this_property": ["HSE06 single point with band energies (18 atoms, 32 k-points, bands at 3 k-points, spin-polarised): 50 s on 16 vCPUs (Intel Xeon)."]}}